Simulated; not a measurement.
{"property": "energy of a planar fault", "host": "ZnO", "host_structure": "wurtzite", "fault": "I2 stacking fault on (0 0 0 1)", "series": ["The I2 stacking fault on (0 0 0 1) in wurtzite crystals", "Planar faults in wurtzite ZnO"], "definition": "The energy is the excess over the perfect crystal, for each unit of the fault's area.", "method": "r²SCAN, with plane waves and PAW, in a periodic cell of 36 atoms with no vacuum, and one fault in its 47 Å. The stacking defines the structure, so none was searched for. The atoms and the cell relaxed along the normal, keeping the threefold symmetry. The plane waves faded out smoothly about a cutoff of 540 eV, with Gaussian smearing of 0.01 eV, and energies are taken to zero width. It was relaxed on 8×8×1 (generalised) k-points, and its energy is on 14×14×1 (generalised). The DFT code's search for lower electronic states ran on each final structure, and included magnetic ones. HSE06, PBEsol and LDA repeated it as single points on r²SCAN's structures, at 510, 510 and 510 eV. The structures were scaled by 0.999 for PBEsol and 0.986 for LDA, which brings the pure host to that functional's own volume. HSE06 took the coarser mesh, and its energies add r²SCAN's change from that to the finer one. TASK gave band edges alone. There is no spin–orbit coupling, and no vibration or temperature. Neighbours are listed out to 2.40 Å, or to 1.22 times the nearest one's distance if that is more.", "known_errors": "Against measured intrinsic, I2 and single Shockley faults in 20 semiconductors, the median error was 10% (6 mJ/m²) in r²SCAN, 11% in HSE06, 18% in PBEsol and 29% in LDA. r²SCAN missed by a factor of 1.7 to 4.6 in ZnO, where it was low, and in GaN, InN, BeO, ZnS and ZnSe, where it was high. Other stackings' energies weren't checked. Cells half as long again moved 14 faults' energies by 1.2 mJ/m² (0.5%) on average, and at most by 9 (2.5%).", "fault_energy_mJ_per_m2": {"r2SCAN": 68.4, "HSE06": 81.9, "PBEsol": 53.6, "LDA": 51.5}, "agreement": "The methods agree on the sign. They span 30.4, or 48% of their mean size.", "beyond_DFT": {"about": "The random-phase approximation on r²SCAN's orbitals, in the DFT code, for unrelaxed and evenly spaced layers in a cell of 16 atoms, on 11×11×2 k-points, at 570 eV with screening to 300. The estimate adds its difference from r²SCAN there to r²SCAN's relaxed energy. On 19 measured faults such estimates had a median error of 16% (4 mJ/m²), against about 10% for r²SCAN.", "in_that_cell_mJ_per_m2": {"r2SCAN": 68.9, "RPA": 96.3}, "RPA_estimate_mJ_per_m2": 95.7}, "band_edges": {"about": "These are one-electron levels of the repeated cell, with no exciton. Each shift is from the perfect crystal's edge, aligned by the atoms' potentials midway between faults, and a narrowing over the gap means that the bands overlap. r²SCAN looked for the edges at the crystal's valleys and along lines of the plane's zone, and the other functionals took its best k-points, which are in the cell's first two reciprocal vectors. A share is a level's within 6 Å of a fault's middle, where 28% of the atoms lie. A level that the fault binds weakly or repels depends on the faults' spacing, and on the field that their steps of potential leave between them. A shift away from the gap comes from the repetition, and a lone fault has none. Against 12 measured falls of an exciton's energy at stacking faults, HSE06's narrowing had a median error of 23% (0.03 eV). It was within 15% for six of seven faults in 4H-SiC and 78% too large for the (4,1) fault, and 31 to 52% too small in GaN, ZnO and GaAs. Other boundaries' levels weren't checked. Cells half as long again moved five narrowings by 0.02 eV (14%) on average, and more than doubled 3C-SiC's, which is polar.", "HSE06": {"perfect_gap_eV": 2.544, "narrowing_eV": 0.064, "last_filled_level": {"shift_eV": 0.035, "share_near_a_fault": 0.36, "k_in_the_plane": [0.0, 0.0]}, "first_empty_level": {"shift_eV": -0.028, "share_near_a_fault": 0.37, "k_in_the_plane": [0.0, 0.0]}}, "r2SCAN": {"perfect_gap_eV": 1.259, "narrowing_eV": 0.053, "last_filled_level": {"shift_eV": 0.03, "share_near_a_fault": 0.34, "k_in_the_plane": [0.0, 0.0]}, "first_empty_level": {"shift_eV": -0.024, "share_near_a_fault": 0.34, "k_in_the_plane": [0.0, 0.0]}}, "TASK": {"perfect_gap_eV": 2.234, "narrowing_eV": 0.076, "last_filled_level": {"shift_eV": 0.041, "share_near_a_fault": 0.36, "k_in_the_plane": [0.0, 0.0]}, "first_empty_level": {"shift_eV": -0.036, "share_near_a_fault": 0.39, "k_in_the_plane": [0.0, 0.0]}}, "agreement_on_the_narrowing": "The methods agree on the sign. They span 0.023, or 36% of their mean size."}, "rise_in_an_electron's_potential_energy_across_the_fault_towards_the_cation_face_eV": {"r2SCAN": -0.168, "HSE06": -0.19, "PBEsol": -0.145, "LDA": -0.147}, "at_the_fault_r2SCAN": {"energy_for_each_cell_of_the_plane_meV": 38.7, "area_of_that_cell_ang2": 9.07, "on_the_coarser_mesh_mJ_per_m2": 68.4, "expansion_along_the_normal_ang": 0.025, "before_relaxing_mJ_per_m2": 69.1, "layers_by_cubic_or_hexagonal_stacking": "hhhhhhhhcchhhhhhhh", "nearest_inequivalent_atoms": [{"element": "Zn", "height_ang": -4.91, "stacking": "hexagonal", "neighbours_ang": "3 O at 1.971, 1 O at 1.977", "bader_charge_e": 1.29}, {"element": "O", "height_ang": -2.93, "stacking": "hexagonal", "neighbours_ang": "3 Zn at 1.972, 1 Zn at 1.977", "bader_charge_e": -1.29}, {"element": "Zn", "height_ang": -2.3, "stacking": "cubic", "neighbours_ang": "3 O at 1.972, 1 O at 1.983", "bader_charge_e": 1.29}, {"element": "O", "height_ang": -0.32, "stacking": "cubic", "neighbours_ang": "3 Zn at 1.972, 1 Zn at 1.983", "bader_charge_e": -1.28}, {"element": "Zn", "height_ang": 0.32, "stacking": "cubic", "neighbours_ang": "3 O at 1.972, 1 O at 1.983", "bader_charge_e": 1.28}, {"element": "O", "height_ang": 2.3, "stacking": "cubic", "neighbours_ang": "3 Zn at 1.971, 1 Zn at 1.983", "bader_charge_e": -1.29}, {"element": "Zn", "height_ang": 2.93, "stacking": "hexagonal", "neighbours_ang": "3 O at 1.971, 1 O at 1.978", "bader_charge_e": 1.28}, {"element": "O", "height_ang": 4.91, "stacking": "hexagonal", "neighbours_ang": "3 Zn at 1.971, 1 Zn at 1.978", "bader_charge_e": -1.29}]}, "perfect_crystal_r2SCAN": {"space_group": "P6_3mc (186)", "unstrained_cell_to_which_the_indices_refer": {"a_ang": 3.236, "b_ang": 3.236, "c_ang": 5.212, "alpha": 90.0, "beta": 90.0, "gamma": 120.0}, "bulk_modulus_at_fixed_shape_and_sites_GPa": 150, "unstrained_gap_eV": 1.26, "atoms": [{"element": "O", "neighbours_ang": "3 Zn at 1.971, 1 Zn at 1.979", "bader_charge_e": -1.29}, {"element": "Zn", "neighbours_ang": "3 O at 1.971, 1 O at 1.979", "bader_charge_e": 1.29}]}, "structure_r2SCAN": {"space_group": "R3m (160)", "cell_ang": [[3.236, 0.0, 0.0], [1.618, 2.802, 0.0], [-1.618, -0.934, 46.93]], "atoms_ang": ["Zn 0.000 0.000 -0.012", "O 0.000 0.000 1.966", "Zn 3.236 1.868 2.595", "O 3.236 1.868 4.572", "Zn 0.000 0.000 5.201", "O 0.000 0.000 7.179", "Zn 3.236 1.868 7.807", "O 3.236 1.868 9.785", "Zn 0.000 0.000 10.414", "O 0.000 0.000 12.391", "Zn 3.236 1.868 13.020", "O 3.236 1.868 14.998", "Zn 0.000 0.000 15.627", "O 0.000 0.000 17.604", "Zn 3.236 1.868 18.233", "O 3.236 1.868 20.210", "Zn 0.000 0.000 20.841", "O 0.000 0.000 22.823", "Zn 1.618 0.934 23.455", "O 1.618 0.934 25.437", "Zn 3.236 1.868 26.067", "O 3.236 1.868 28.045", "Zn 1.618 0.934 28.673", "O 1.618 0.934 30.651", "Zn 3.236 1.868 31.280", "O 3.236 1.868 33.257", "Zn 1.618 0.934 33.886", "O 1.618 0.934 35.864", "Zn 3.236 1.868 36.493", "O 3.236 1.868 38.470", "Zn 1.618 0.934 39.099", "O 1.618 0.934 41.076", "Zn 3.236 1.868 41.705", "O 3.236 1.868 43.683", "Zn 1.618 0.934 44.312", "O 1.618 0.934 46.289"]}, "run_times": ["r²SCAN relaxation of the perfect crystal, in the DFT code (4 atoms): 13 s on 8 vCPUs (AMD EPYC).", "r²SCAN relaxation of a fault, with single points of it and of the perfect crystal, in the DFT code (36 atoms): 100 s on 16 vCPUs (AMD EPYC).", "HSE06 single points on r²SCAN's structures, in the DFT code (36 atoms): 27 s on one H200.", "PBEsol search for the perfect crystal's volume, in the DFT code (4 atoms): 4 s on 8 vCPUs (AMD EPYC).", "PBEsol single points on r²SCAN's structures, in the DFT code (36 atoms): 109 s on 16 vCPUs (AMD EPYC).", "LDA search for the perfect crystal's volume, in the DFT code (4 atoms): 6 s on 8 vCPUs (AMD EPYC).", "LDA single points on r²SCAN's structures, in the DFT code (36 atoms): 106 s on 16 vCPUs (AMD EPYC).", "TASK single points on r²SCAN's structures, in the DFT code (36 atoms): 83 s on 16 vCPUs (AMD EPYC).", "r²SCAN single points with the RPA's energy, on short unrelaxed cells, in the DFT code (16 atoms): 64 s on one H200."]}